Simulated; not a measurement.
{"formula": "NbVO5", "space_group": "P2_1/c", "property": "Bader charges", "method": {"name": "r²SCAN, with Bader's analysis of the density", "program": "our DFT code", "known_error": "In our tests on over 100 crystals, our DFT code's and VASP's mean charges of an element differed by 0.01 e in the median, and by about 0.3 e at most, in perchlorates, where our DFT code's match a calculation with all the electrons."}, "notes": ["Sites are numbered by element in the order of the structure's list, and are given only where an element's atoms differ by 0.05 e or more.", "A Bader charge is not an oxidation state: in a salt it's usually smaller, and in an alloy it also counts how the atoms share the space.", "Our own script averages the atoms' charges, and gives any maximum of the density on a bond between two like atoms of a non-metal or metalloid to those atoms.", "The remaining notes are on the crystal's structure and ground state.", "In our tests on thirteen oxides of pentavalent V, the gap in r²SCAN was from 13% narrower than the measured one to 30% wider, and more often wider."], "values": {"mean_charges_e": {"Nb": 2.96, "V": 2.32, "O": -1.06}, "charges_of_unlike_sites_e": {"O1": -1.1, "O2": -1.05, "O3": -1.05, "O4": -1.02, "O5": -1.06, "O6": -1.06, "O7": -1.05, "O8": -1.03, "O9": -1.05, "O10": -1.1}, "mean_basin_volumes_Å3": {"Nb": 9.0, "V": 7.8, "O": 17.2}}, "structure": {"cell": {"a": 13.765, "b": 5.521, "c": 13.87, "beta": 120.23}, "sites": [["Nb", "4e", 0.0589, 0.2393, 0.202], ["Nb", "4e", 0.4415, 0.7593, 0.6431], ["V", "4e", 0.1542, 0.7363, 0.0921], ["V", "4e", 0.3461, 0.2367, 0.9382], ["O", "4e", 0.0072, 0.5283, 0.2424], ["O", "4e", 0.0766, 0.744, 0.4497], ["O", "4e", 0.1183, 0.5333, 0.6493], ["O", "4e", 0.1293, 0.0301, 0.6334], ["O", "4e", 0.2043, 0.2497, 0.3396], ["O", "4e", 0.2955, 0.7424, 0.634], ["O", "4e", 0.3797, 0.0339, 0.5311], ["O", "4e", 0.3746, 0.5308, 0.5042], ["O", "4e", 0.4225, 0.2347, 0.3724], ["O", "4e", 0.4949, 0.0271, 0.2355]], "relaxed_in": "r²SCAN", "starting_structure": "a calculated one from the Materials Project"}, "ground_state": {"method": "r²SCAN", "program": "our DFT code", "energy_above_hull_meV_per_atom": 0, "magnetic_order": "none"}, "notes_on_the_results": {"notes": ["The basins leave out 10% of the cell, where the density is under 0.001 electrons per bohr³."]}, "run_times": {"this_property": ["Our DFT code, r²SCAN single point with Bader charges (56 atoms, 40 k-points): 49 s on 16 vCPUs (AMD EPYC)."]}}